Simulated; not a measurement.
{"material": "amorphous SiO₂/largely crystalline HfO₂ with an oxide layer of 75% Bi and 25% La", "family": "dipole layers between amorphous silica and largely crystalline hafnia", "design": {"dopant": "La", "codopant": "Bi", "share": 75}, "added_cations_1e14_per_cm2": {"Bi": 5.44, "La": 1.81}, "method": "Learned potentials made this structure. NEP89 quenched the two films, and PET-MAD relaxed them, and then, with every mass set to 25 u, melted the middle of the stack at 5000 K, held it at 3200 K for 4.5 ps, cooled it to 1400 K in 9 ps and then to 100 K, and relaxed it. r²SCAN at 500 eV (PAW, Γ point, dipole correction) then relaxed it for up to 12 steps, towards 0.12 eV/Å. Atoms tagged 0 stayed where the potentials put them, and those tagged 2 moved as one body. The undoped stacks' and crystalline oxides' values were calculated beforehand in the DFT code, with the same PAW files. A threshold shift is the vacuum step of a blank, which is the same stack with a layer of HfO₂, less this stack's.", "check_against_measurements": "This method missed its check: for six elements, differences between mean shifts were 0.32 V off, where 0.25 was allowed and predicting no change gives 0.44. That supports a large change's direction, and not its size. The other quantities are unchecked. No measured shift was compared for Bi.", "limits": "There is no silicon channel, gate metal or fixed charge, and the layer was put at the interface by hand. The potentials have no explicit long-range electrostatics. PET-MAD's energies favour large dipoles more than r²SCAN's do, so it probably exaggerates differences between layers. The slab's free faces can set its gap. The melt's height is fixed by an assumed volume for each oxide, which the added thickness mostly repeats.", "note": "This is one small glass. Its step scatters from glass to glass by 0.6 to 1.2 V, depending on the layer, so only the mean of many is a prediction. A state's shares are as the DFT code divides it among the atoms, and another division would give other shares.", "zero_of_the_shifts": "The blank only adds HfO₂ to HfO₂, which should shift nothing, yet its vacuum step lies 0.26 ± 0.05 V from that of the stack with no layer, for an unknown cause. So the zero of these shifts is unsure by about that much, and those from the blank were mostly more negative than the measured ones.", "threshold_shift_of_all_cells_V": {"mean": -0.705, "standard_error": 0.06, "cells": 126, "mean_from_the_stack_with_no_layer": -0.448}, "r2SCAN": {"vacuum_step_hafnia_less_silica_eV": -1.128, "slab_gap_eV": 3.086, "highest_filled_state_shares": {"O": 0.79, "Si": 0.0, "Hf": 0.05, "Bi": 0.15, "La": 0.01}, "lowest_empty_state_shares": {"O": 0.45, "Si": 0.04, "Hf": 0.02, "Bi": 0.49, "La": 0.0}, "threshold_shift_V": -0.816, "largest_force_left_eV_per_angstrom": 0.056, "dopants": {"Bi": {"effective_coordination_number": 4.03, "oxygen_bond_angstrom": 2.232, "share_of_its_oxygens_on_Si": 0.43, "share_of_its_oxygens_on_Hf": 0.61}, "La": {"effective_coordination_number": 6.41, "oxygen_bond_angstrom": 2.466, "share_of_its_oxygens_on_Si": 0.29, "share_of_its_oxygens_on_Hf": 0.79}}, "Si_O_Si_bridges": 42, "oxygens_on_one_Si": 12, "O_O_bonds": 0}, "structure_from_the_learned_potentials": {"cell_angstrom": [10.5, 10.5, 30.0], "elements": "O O O O O Si Si O Si Si Si Si O O O O O O Si O O O Si O Si Si O Si Si O O O O O O Si O O O O Si O O O O Si Si Si O O O Si Si Si O O O O O O O Si O O O Si O O Si Si O O Hf Hf O Hf Hf O Hf O O O O O Hf O O O O Hf O O Hf Hf Hf Hf Hf O Hf O O Hf Hf O O O O O O O O Hf O O Hf O Hf O O O O O Hf O O Hf O O O O O Hf O O O O Hf O Hf O O O Hf O O O Bi Bi La Bi O O Bi Bi O O O O O La O Bi O O", "tags": "11100010101011010011110001001100010111001110101101010011110111000111000021212112221112111112212111112221211122222222222121111112212221112112122211111111111111111111", "positions_angstrom": [[7.2, 0.752, 9.843], [0.974, 7.972, 9.611], [6.403, 6.99, 16.016], [3.056, 2.138, 5.463], [9.836, 2.84, 7.756], [6.588, 8.017, 8.713], [8.474, 9.312, 12.322], [6.633, 6.939, 7.508], [2.585, 8.202, 9.422], [5.746, 5.693, 7.02], [7.869, 4.009, 12.544], [9.728, 3.36, 6.202], [9.004, 9.778, 10.839], [3.312, 1.567, 13.593], [7.892, 8.933, 8.558], [2.717, 1.146, 11.088], [4.562, 0.267, 6.63], [6.863, 2.815, 7.696], [7.762, 6.71, 11.016], [1.339, 3.465, 11.472], [7.031, 3.965, 13.917], [6.516, 7.299, 10.156], [1.737, 2.535, 6.297], [1.404, 1.349, 7.373], [3.181, 6.99, 6.876], [0.156, 6.592, 9.923], [0.522, 5.616, 8.705], [4.098, 9.515, 7.497], [6.054, 7.225, 17.599], [4.013, 9.72, 12.639], [2.936, 9.624, 8.649], [5.341, 8.984, 8.386], [10.031, 4.957, 6.327], [7.232, 10.105, 12.962], [1.696, 6.51, 6.475], [1.24, 1.856, 11.249], [3.203, 8.034, 10.902], [1.567, 8.955, 12.808], [3.284, 7.019, 8.511], [5.412, 4.876, 8.382], [3.797, 0.782, 12.228], [0.459, 1.615, 9.882], [7.409, 5.248, 11.579], [1.871, 3.975, 7.065], [0.608, 5.973, 11.362], [6.883, 3.196, 6.101], [0.568, 9.026, 14.073], [0.527, 4.63, 12.267], [3.531, 8.483, 6.374], [0.515, 1.258, 12.565], [0.426, 2.668, 5.341], [3.049, 8.418, 12.452], [5.512, 3.273, 8.496], [0.095, 1.511, 8.328], [9.053, 6.733, 10.024], [8.034, 7.72, 12.255], [9.638, 9.309, 13.445], [9.51, 4.166, 12.646], [6.562, 4.777, 5.972], [5.306, 1.237, 11.858], [7.58, 2.597, 11.746], [8.42, 10.244, 9.364], [9.449, 0.382, 8.231], [4.343, 6.039, 6.296], [8.344, 2.953, 5.493], [6.488, 1.797, 10.866], [5.605, 2.85, 10.018], [5.304, 5.816, 18.016], [0.892, 5.282, 7.167], [4.426, 1.811, 6.254], [4.299, 2.592, 7.677], [5.72, 2.302, 5.406], [7.489, 1.788, 24.229], [4.213, 2.118, 20.562], [2.236, 0.645, 24.648], [0.522, 2.107, 20.63], [3.989, 1.795, 24.229], [2.628, 5.086, 18.233], [8.079, 0.673, 16.82], [2.234, 5.898, 24.656], [0.486, 3.048, 22.65], [9.236, 8.338, 24.598], [5.766, 4.31, 20.913], [4.401, 3.447, 15.837], [4.221, 5.362, 19.779], [5.741, 0.645, 24.652], [10.449, 5.718, 17.962], [1.231, 3.649, 16.358], [7.44, 0.085, 18.52], [7.603, 3.346, 20.377], [4.306, 0.554, 19.239], [0.484, 5.574, 22.842], [3.984, 7.048, 24.226], [3.003, 3.36, 17.271], [9.237, 9.706, 23.12], [0.93, 0.013, 17.459], [7.49, 0.223, 20.451], [6.251, 1.772, 20.651], [1.184, 5.541, 19.678], [2.743, 6.839, 19.972], [9.234, 5.896, 24.659], [0.486, 1.791, 24.229], [5.738, 9.71, 23.123], [8.946, 4.673, 21.022], [5.736, 5.901, 24.656], [9.094, 9.463, 20.969], [5.107, 0.055, 15.636], [4.208, 3.289, 18.974], [7.489, 0.323, 22.831], [5.736, 3.087, 24.603], [9.237, 3.083, 24.612], [2.236, 9.712, 23.12], [2.233, 8.34, 24.592], [0.486, 8.3, 22.639], [7.487, 7.046, 24.228], [0.486, 0.327, 22.834], [9.236, 4.456, 23.137], [7.496, 3.046, 22.65], [5.733, 8.341, 24.598], [5.458, 6.858, 20.427], [3.987, 8.3, 22.64], [10.362, 7.015, 20.222], [9.96, 3.793, 17.381], [2.403, 4.487, 20.968], [9.923, 1.494, 16.886], [4.124, 10.291, 17.468], [2.592, 1.323, 17.068], [7.491, 8.295, 22.642], [3.985, 5.573, 22.843], [0.496, 3.482, 19.214], [3.99, 0.326, 22.836], [5.736, 4.461, 23.134], [2.238, 3.086, 24.604], [8.929, 1.772, 20.668], [8.056, 3.563, 18.41], [2.486, 9.267, 17.608], [0.485, 7.048, 24.226], [8.922, 4.879, 16.096], [0.376, 8.916, 20.216], [9.235, 0.64, 24.65], [10.313, 8.88, 18.06], [7.488, 5.572, 22.842], [2.234, 4.459, 23.132], [3.988, 3.048, 22.647], [5.206, 8.57, 17.851], [6.019, 9.557, 21.066], [1.301, 1.811, 14.448], [5.511, 2.052, 14.538], [6.735, 4.51, 16.381], [6.242, 8.934, 14.594], [2.076, 9.426, 21.05], [1.348, 4.856, 13.646], [2.244, 6.202, 14.922], [4.073, 8.604, 20.304], [0.945, 10.222, 15.156], [0.542, 0.466, 19.36], [7.889, 9.544, 15.763], [7.563, 7.201, 18.318], [0.651, 7.614, 14.908], [7.812, 6.921, 20.696], [2.361, 1.657, 20.967], [9.327, 7.212, 16.909], [6.954, 2.103, 16.14], [3.427, 7.244, 13.496]]}, "structure_after_r2SCAN": {"cell_angstrom": [10.5, 10.5, 30.0], "elements": "O O O O O Si Si O Si Si Si Si O O O O O O Si O O O Si O Si Si O Si Si O O O O O O Si O O O O Si O O O O Si Si Si O O O Si Si Si O O O O O O O Si O O O Si O O Si Si O O Hf Hf O Hf Hf O Hf O O O O O Hf O O O O Hf O O Hf Hf Hf Hf Hf O Hf O O Hf Hf O O O O O O O O Hf O O Hf O Hf O O O O O Hf O O Hf O O O O O Hf O O O O Hf O Hf O O O Hf O O O Bi Bi La Bi O O Bi Bi O O O O O La O Bi O O", "tags": "11100010101011010011110001001100010111001110101101010011110111000111000021212112221112111112212111112221211122222222222121111112212221112112122211111111111111111111", "positions_angstrom": [[7.267, 0.749, 9.821], [1.053, 8.008, 9.639], [7.363, 6.981, 15.95], [3.056, 2.138, 5.463], [9.836, 2.84, 7.756], [6.588, 8.017, 8.713], [8.773, 9.38, 12.302], [6.633, 6.939, 7.508], [2.654, 8.213, 9.44], [5.746, 5.693, 7.02], [8.169, 4.044, 12.426], [9.728, 3.36, 6.202], [9.159, 9.811, 10.777], [3.636, 1.533, 13.613], [7.892, 8.933, 8.558], [2.96, 1.123, 11.092], [4.562, 0.267, 6.63], [6.863, 2.815, 7.696], [7.872, 6.804, 11.036], [1.611, 3.475, 11.248], [7.473, 3.959, 13.868], [6.592, 7.313, 10.167], [1.737, 2.535, 6.297], [1.404, 1.349, 7.373], [3.181, 6.99, 6.876], [0.26, 6.621, 9.927], [0.522, 5.616, 8.705], [4.098, 9.515, 7.497], [6.895, 7.296, 17.487], [4.393, 9.7, 12.544], [2.936, 9.624, 8.649], [5.341, 8.984, 8.386], [10.031, 4.957, 6.327], [7.674, 10.276, 13.062], [1.696, 6.51, 6.475], [1.477, 1.85, 11.168], [3.409, 8.035, 10.84], [1.972, 9.038, 12.775], [3.284, 7.019, 8.511], [5.412, 4.876, 8.382], [4.065, 0.768, 12.231], [0.597, 1.552, 9.855], [7.598, 5.334, 11.609], [1.871, 3.975, 7.065], [0.832, 5.996, 11.309], [6.883, 3.196, 6.101], [0.95, 9.035, 14.01], [0.823, 4.598, 12.121], [3.531, 8.483, 6.374], [0.775, 1.363, 12.538], [0.426, 2.668, 5.341], [3.41, 8.41, 12.401], [5.512, 3.273, 8.496], [0.095, 1.511, 8.328], [9.173, 6.825, 10.072], [8.121, 7.854, 12.249], [10.033, 9.203, 13.295], [9.797, 4.146, 12.447], [6.562, 4.777, 5.972], [5.563, 1.276, 11.879], [7.781, 2.692, 11.579], [8.461, 10.227, 9.353], [9.449, 0.382, 8.231], [4.343, 6.039, 6.296], [8.344, 2.953, 5.493], [6.636, 1.857, 10.814], [5.653, 2.856, 10.013], [6.167, 5.895, 17.929], [0.892, 5.282, 7.167], [4.426, 1.811, 6.254], [4.299, 2.592, 7.677], [5.72, 2.302, 5.406], [8.44, 1.88, 24.1], [5.138, 2.196, 20.442], [3.187, 0.737, 24.52], [1.456, 2.198, 20.501], [4.94, 1.887, 24.1], [3.473, 5.219, 18.094], [8.833, 0.772, 16.661], [3.184, 5.991, 24.528], [1.437, 3.14, 22.521], [10.187, 8.43, 24.469], [6.701, 4.401, 20.786], [5.112, 3.512, 15.826], [5.093, 5.444, 19.686], [6.692, 0.737, 24.523], [11.242, 5.786, 17.844], [2.032, 3.764, 16.184], [8.308, 0.232, 18.402], [8.52, 3.429, 20.281], [5.203, 0.674, 19.087], [1.435, 5.666, 22.713], [4.935, 7.141, 24.097], [3.728, 3.412, 17.243], [10.188, 9.798, 22.991], [1.651, 0.076, 17.346], [8.429, 0.311, 20.326], [7.176, 1.849, 20.547], [2.054, 5.623, 19.542], [3.622, 6.925, 19.878], [10.185, 5.989, 24.53], [1.437, 1.883, 24.1], [6.689, 9.802, 22.995], [9.922, 4.741, 20.875], [6.687, 5.993, 24.527], [10.034, 9.547, 20.85], [5.708, 0.146, 15.558], [5.038, 3.399, 18.886], [8.44, 0.415, 22.702], [6.687, 3.179, 24.475], [10.188, 3.175, 24.483], [3.186, 9.804, 22.991], [3.184, 8.432, 24.463], [1.436, 8.392, 22.51], [8.438, 7.138, 24.1], [1.436, 0.419, 22.705], [10.187, 4.548, 23.008], [8.447, 3.138, 22.521], [6.684, 8.433, 24.469], [6.338, 6.93, 20.342], [4.938, 8.393, 22.511], [11.262, 7.113, 20.078], [10.75, 3.875, 17.263], [3.297, 4.573, 20.838], [10.68, 1.63, 16.758], [4.823, 10.348, 17.39], [3.305, 1.368, 16.995], [8.442, 8.387, 22.513], [4.936, 5.665, 22.714], [1.499, 3.515, 19.015], [4.941, 0.419, 22.707], [6.687, 4.553, 23.005], [3.189, 3.178, 24.475], [9.854, 1.864, 20.544], [8.894, 3.632, 18.293], [3.188, 9.313, 17.558], [1.436, 7.14, 24.097], [9.706, 4.834, 15.926], [1.316, 8.998, 20.112], [10.186, 0.732, 24.521], [11.046, 8.965, 17.964], [8.439, 5.665, 22.714], [3.184, 4.551, 23.004], [4.939, 3.14, 22.518], [5.988, 8.627, 17.55], [6.953, 9.634, 20.932], [1.654, 1.906, 14.398], [6.052, 2.097, 14.46], [7.496, 4.521, 16.296], [6.835, 8.979, 14.652], [3.031, 9.517, 20.926], [1.659, 4.743, 13.504], [2.612, 6.077, 14.798], [4.993, 8.664, 20.207], [1.29, 10.223, 15.106], [1.403, 0.532, 19.268], [8.554, 9.598, 15.716], [8.338, 7.408, 18.297], [1.088, 7.606, 14.811], [8.735, 7.023, 20.59], [3.283, 1.731, 20.854], [10.067, 7.328, 16.848], [7.626, 2.106, 15.955], [3.781, 7.19, 13.379]]}, "run_times": ["melt and quench of 2 cells with the learned potential PET-MAD, 64 runs (164 atoms): 2,636 to 8,797 s each on 4 vCPUs (AMD EPYC, Intel Xeon).", "r²SCAN relaxation, 127 runs (164 atoms): 116 to 1,249 s each on 16 vCPUs (AMD EPYC, Intel Xeon).", "HSE06 single point, 4 runs (164 atoms): 659 to 1,110 s each on 16 vCPUs (Intel Xeon)."]}